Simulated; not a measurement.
{"formula": "Na3Li(NO3)4", "space_group": "R32", "property": "refractive index and optical absorption", "method": {"name": "r²SCAN by independent particles, moved to HSE06's gap, without excitons, local fields, phonons or spin–orbit coupling", "program": "dft", "known_error": "In our tests on 54 crystals with direct gaps over 1.2 eV, it missed the refractive index measured below the gap by 3% on average, while Abbe numbers were about a quarter too high, and absorption near the edge was often only half the measured."}, "notes": ["Local fields, which are strong in a molecule or a molecular ion, would lower the index most along its bonds, and can halve the birefringence.", "The nitrate ion also absorbs light near 4.1 eV, by an excitation within the ion, which a band gap leaves out (in water at 303 nm: Holliman et al., 2017, Sci. Rep. 7, 11105).", "Coordinates of k are in the reciprocal axes of the conventional cell.", "The remaining notes are on the crystal's structure and ground state.", "The gap in r²SCAN is typically 20 to 30% too narrow, by our tests."], "structure": {"cell": {"a": 10.077, "c": 8.317}, "sites": [["Na", "9d", 0.5102, 0, 0], ["Li", "3a", 0, 0, 0], ["N", "3b", 0, 0, 0.5], ["N", "9e", 0.4879, 0, 0.5], ["O", "9e", 0.6112, 0, 0.5], ["O", "9e", 0.8761, 0, 0.5], ["O", "18f", 0.0301, 0.2085, 0.836]], "relaxed_in": "r²SCAN", "starting_structure": "a calculated one from the Alexandria database"}, "values": {"refractive_index_at_long_wavelengths": 1.56, "electronic_permittivity": 2.45, "refractive_index_at_589_nm": 1.59, "refractive_index_at_589_nm_by_polarisation": {"across c": 1.69, "along c": 1.36}, "birefringence_at_long_wavelengths": 0.309, "birefringence_at_589_nm": 0.331, "abbe_number": 38, "onset_of_direct_absorption_at_1_per_μm_eV": 6.06, "onset_above_band_gap_eV": 1.05, "onset_of_direct_absorption_at_10_per_μm_eV": 6.15, "direct_absorption_at_589_nm_per_μm": 0, "efficiency_of_an_ideal_solar_cell_0.5_μm_thick_by_direct_absorption_percent": 0.0}, "ground_state": {"method": "r²SCAN", "program": "dft", "energy_above_hull_meV_per_atom": 36, "magnetic_order": "none"}, "notes_on_the_results": {"notes": ["Every transition is moved up by 1.48 eV, which makes the least direct gap 5.06 eV, as in HSE06. The band gap in HSE06 is 5.02 eV, and without phonons nothing is absorbed between the two.", "The transition across r²SCAN's least direct gap, at the zone-boundary point k = (0, 1, 0.5), is forbidden or nearly so: its Kane energy 2|p|²/m is under 0.01 eV. The first transition at that point whose mean Kane energy is 1 eV or more lies 1.11 eV higher.", "Direct absorption that is under 1 per μm, but can still matter in a thick piece, begins at the least direct gap of 5.06 eV.", "Some polarisation reaches 1 per μm at 5.59 eV, and each has done so by 6.07 eV. But they don't all reach it at once until 6.36 eV. By axis, it is first reached at 6.06 eV across c and 5.59 eV along c.", "Up to 12 eV, the mean ε₂, smoothed by 0.1 eV, has a peak of 4.0 at 6.9 eV.", "The onsets share the error of HSE06's gap. In our tests on crystals other than halides to which it gave 4 to 6 eV, HSE06 missed 14 measured band gaps by 0.4 eV on average, nearly always too narrow, and 28 edges of absorption by as much, either way."]}, "run_times": {"this_property": ["HSE06 single point with band energies (20 atoms, 3×3×3 k-mesh, bands at 4 k-points): 35 s on 16 vCPUs (Intel Xeon).", "r²SCAN single point with independent-particle optics (20 atoms, 80 k-points, 117 bands, k·p interpolation between the k-points): 91 s on 4 vCPUs (Intel Xeon).", "r²SCAN single point with independent-particle optics (20 atoms, 80 k-points, 1 k-point for the optics, 33 empty bands): 33 s on 4 vCPUs (Intel Xeon).", "Together these used 18 vCPU-minutes."]}}